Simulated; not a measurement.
{"formula": "MnV2O6", "space_group": "C2/m", "property": "electric field gradients and quadrupole couplings", "method": {"name": "r²SCAN+U (U = 1.7 eV on Mn and 1 eV on V)", "program": "dft", "known_error": "In our tests on 74 crystals, none a known magnet or with a U, 83 quadrupole couplings lay typically 10% from the measured ones, but small ones can be far off, and in four salts with nearly degenerate d orbitals Fe's Mössbauer splittings were mostly 1.6 to 3 times too large."}, "notes": ["The gradients are for atoms at rest. Vzz is the tensor's principal value of largest size. A coupling is the size of eQVzz/h, for the isotope's tabulated quadrupole moment Q (Stone, IAEA, INDC(NDS)-0833, 2021). A site's number counts its element's sites in the structure's order.", "The gradients are those of the magnetic state, whose order, uneven filling of the orbitals or slight distortion can give a site a gradient or an asymmetry that the structure's symmetry forbids. Where it makes a site's atoms differ, the largest is given. An NQR line leaves out the hyperfine field of that order, which would split it.", "The remaining notes are on the crystal's structure and ground state.", "In our tests on oxides of divalent Mn or Ni, the gap in r²SCAN with a U was mostly too narrow, by up to 1.8 eV.", "r²SCAN+U can choose the wrong magnetic order, or give one to a crystal that really has none."], "caution": "Some of these results are doubtful; see the notes after them.", "structure": {"cell": {"a": 9.325, "b": 3.505, "c": 6.742, "beta": 112.86}, "sites": [["Mn", "2a", 0, 0, 0], ["V", "4i", 0.1892, 0, 0.6484], ["O", "4i", 0.033, 0, 0.7127], ["O", "4i", 0.3062, 0, 0.4349], ["O", "4i", 0.344, 0, 0.8838]], "relaxed_in": "r²SCAN+U (U = 1.7 eV on Mn and 1 eV on V)", "starting_structure": "a calculated one from the Open Quantum Materials Database"}, "values": {"sites": {"Mn": {"Vzz_1e21_V_per_m2": -4.84, "asymmetry": 0.96, "isotope": "55Mn", "quadrupole_coupling_size_MHz": 38.6, "highest_NQR_line_MHz": 10.3}, "V": {"Vzz_1e21_V_per_m2": 5.15, "asymmetry": 0.33, "Vzz_axis": "at 81° to its shortest bond (to O)", "isotope": "51V", "quadrupole_coupling_size_MHz": 6.48, "highest_NQR_line_MHz": 1.37}, "O1": {"Vzz_1e21_V_per_m2": -1.82, "asymmetry": 0.47, "isotope": "17O", "quadrupole_coupling_size_MHz": 1.13, "highest_NQR_line_MHz": 0.326}, "O2": {"Vzz_1e21_V_per_m2": 5.05, "asymmetry": 0.51, "isotope": "17O", "quadrupole_coupling_size_MHz": 3.13, "highest_NQR_line_MHz": 0.896}, "O3": {"Vzz_1e21_V_per_m2": -3.64, "asymmetry": 0.24, "isotope": "17O", "quadrupole_coupling_size_MHz": 2.25, "highest_NQR_line_MHz": 0.668}}}, "ground_state": {"method": "r²SCAN+U", "program": "dft", "energy_above_hull_meV_per_atom": 0, "magnetic_order": "ferromagnetic", "kind_of_order_is_decided_in_this_method": false}, "notes_on_the_results": {"notes": ["By Löwdin's projections, V's d orbitals hold 3.18 electrons, and dxy + dx²−y² − (dxz + dyz)/2 − dz² is +0.03, with z along the axis of Vzz. These counts move charge from anions to cations, so they compare only between sites with like neighbours, and to about 0.03 electron. A positive imbalance makes Vzz more positive, but uneven p orbitals, which aren't counted, often outweigh it.", "Where the asymmetry is near 1, Vzz's sign and axis say little.", "The remaining notes are on the crystal's structure and ground state.", "The crystal's relaxation began in space group P-1 with 9 atoms in the primitive cell, and ended within 0.03 Å of the higher symmetry of space group C2/m.", "The magnetic order is undecided, since the lowest states are too close to rank with confidence.", "The gap depends on the order: in r²SCAN+U and on the same k-points, another state, with opposed spins and no net moment, has a gap that is 0.28 eV wider."]}, "run_times": {"this_property": ["r²SCAN+U single point with electric field gradients (9 atoms, 450 k-points, spin-polarised): 17 s on 16 vCPUs (AMD EPYC).", "r²SCAN+U single point (9 atoms, 450 k-points, spin-polarised): 20 s on 16 vCPUs (AMD EPYC).", "Together these used 9.9 vCPU-minutes."]}}